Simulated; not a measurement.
{"formula": "Cs3Ce2DyS6", "space_group": "C2/m", "property": "band gap", "method": {"name": "HSE06, without phonons or spin–orbit coupling", "program": "our DFT code", "known_error": "We have no test on such magnets, and in our tests on 44 magnetic insulators of 3d metals HSE06 missed the measured gap by 0.7 eV on average."}, "notes": ["The least direct gap is taken within one spin.", "Real 4f levels can lie within the gap, and absorb light below it.", "Coordinates of k are in the reciprocal axes of the conventional cell.", "The remaining notes are on the crystal's structure and ground state.", "Dy is calculated as trivalent, with its 4f electrons held in the core, so their moment and levels are left out. Its PAW file is pslibrary's, regenerated with an added f projector that was set by agreement with VASP.", "r²SCAN leaves the 4f electron of trivalent Ce at the Fermi level, which can make an insulator a metal. A partly filled 4f shell has several states in r²SCAN, and a calculation can end in one that is up to 0.1 eV per atom above the lowest.", "r²SCAN+rVV10 can choose the wrong magnetic order, or give one to a crystal that really has none."], "caution": "The crystal's structure or ground state is in some doubt; see the notes after the results.", "structure": {"cell": {"a": 7.257, "b": 12.569, "c": 8.378, "beta": 106.78}, "sites": [["Cs", "2a", 0, 0, 0], ["Cs", "4g", 0, 0.3321, 0], ["Ce", "4h", 0, 0.1666, 0.5], ["Dy", "2d", 0, 0.5, 0.5], ["S", "4i", 0.2392, 0, 0.6864], ["S", "8j", 0.2234, 0.3385, 0.6856]], "relaxed_in": "r²SCAN+rVV10", "starting_structure": "a calculated one from the Alexandria database"}, "values": {"band_gap_eV": 2.79, "gap_type": "indirect, but nearly direct", "valence_top_at": "Γ", "conduction_bottom_at": "zone-boundary point k = (0, 1, 0)", "least_direct_gap_eV": 2.81, "least_direct_gap_at": "zone-boundary point k = (0, 1, 0)"}, "ground_state": {"method": "r²SCAN+rVV10", "program": "our DFT code", "energy_above_hull_meV_per_atom": 7, "band_gap_eV": 0.59, "magnetic_order_without_the_4f_moments_of_Dy": "ferromagnetic", "kind_of_order_is_decided_in_this_method": false}, "notes_on_the_results": {"notes": ["Both edges belong to the majority spin.", "The remaining notes are on the crystal's structure and ground state.", "The magnetic order is undecided, since the lowest states are too close to rank with confidence.", "The gap depends on the order: in r²SCAN+rVV10 and on the same k-points, another state, with opposed spins and no net moment, has a gap that is 0.06 eV wider."]}, "run_times": {"this_property": ["Our DFT code, HSE06 single point with band energies (12 atoms, 3×3×3 k-mesh, bands at 6 k-points, spin-polarised): 3.2 min on 16 vCPUs (AMD EPYC)."]}}